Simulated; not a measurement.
{"formula": "ZnGe12Si16P3", "space_group": "P1", "property": "relaxed structure and formation energy", "method": {"name": "r²SCAN", "program": "dft", "known_error": "On alloys and other crystals with few anions or none in our tests, it missed measured formation enthalpies by 0.05 eV per atom and volumes by 1.5% on average. Its competing phases and elements may have used any of our builds. Put on one zero, their energies agreed within 0.13 meV per atom in nine of ten, but about one magnetic run in fifty ended in another state."}, "notes": ["A learned potential took the relaxation's first steps, and DFT finished it. No distortion of lower symmetry was looked for, except any that an order of spins or orbitals brings, so the crystal may be unstable against one.", "The hull is built from a list of measured and predicted phases of these elements, in the same method. Most of those were relaxed by a learned potential and then loosely by DFT, which in a few left the potential's cell as it was.", "The states at the Fermi level are averaged over about 0.1 eV.", "A label such as Ge1 counts that element's sites, in the structure's order.", "The formation energy is relative to hcp Zn, diamond Ge, diamond Si and black P (measured enthalpies usually start from red P or else from white P, which lies higher).", "Our list of phases has no other structure of this formula, so none was compared."], "values": {"formation_energy_eV_per_atom": 0.018, "energy_above_hull_meV_per_atom": 80, "cohesive_energy_eV_per_atom": 4.13, "band_gap_eV": 0.0, "states_at_fermi_level_per_eV_per_atom": 0.15, "unenhanced_sommerfeld_coefficient_mJ_per_K2_per_mol_of_atoms": 0.35, "density_g_per_cm3": 3.68, "volume_Å3_per_atom": 20.88, "magnetic_order": "none", "dimensions_of_bonding": 3, "is_polar": true, "nearest_neighbours_Å": {"Si–P": 2.28, "Si–Si": 2.33, "Ge–P": 2.35, "Zn–Si": 2.35, "Ge–Si": 2.37}, "neighbours": {"Zn": "1 Si at 2.35 Å, 2 P at 2.36 and 2.39 Å and 1 Ge at 2.40 Å [ZnSiP₂Ge tetrahedron]", "Ge1": "3 Si (2 at 2.40 and 1 at 2.42 Å) and 1 P at 2.44 Å [GeSi₃P tetrahedron]", "Ge2, Ge4 and Ge8": "3 Si at 2.38 to 2.41 Å and 1 Ge at 2.44 to 2.46 Å", "Ge3 and Ge10": "2 Si at 2.38 to 2.41 Å and 2 Ge at 2.42 to 2.46 Å", "Ge5": "1 Si at 2.38 Å and 3 Ge (2 at 2.44 and 1 at 2.45 Å)", "Ge6": "1 P at 2.35 Å and 3 Ge (1 at 2.44, 1 at 2.45 and 1 at 2.46 Å)", "Ge7": "2 Si at 2.40 Å, 1 P at 2.40 Å and 1 Ge at 2.44 Å", "Ge9": "1 P at 2.37 Å, 1 Si at 2.41 Å and 2 Ge at 2.42 and 2.46 Å", "Ge11": "4 Si (1 at 2.40, 2 at 2.41 and 1 at 2.43 Å) [tetrahedron]", "Ge12": "1 Si at 2.37 Å, 1 Zn at 2.40 Å and 2 Ge at 2.42 Å", "Si1": "1 P at 2.30 Å and 3 Si (2 at 2.36 and 1 at 2.38 Å)", "Si2, Si3 and Si16": "2 Si at 2.34 to 2.36 Å and 2 Ge at 2.38 to 2.42 Å", "Si4, Si10, Si11 and Si15": "1 Si at 2.34 to 2.35 Å and 3 Ge at 2.37 to 2.41 Å", "Si5, Si12 and Si14": "1 P at 2.28 to 2.33 Å, 2 Si at 2.34 to 2.38 Å and 1 Ge at 2.41 Å", "Si6 and Si8": "3 Si at 2.35 to 2.38 Å and 1 Ge at 2.40 to 2.43 Å", "Si7 and Si13": "3 Si at 2.33 to 2.35 Å and 1 Ge at 2.40 Å", "Si9": "3 Si (1 at 2.33, 1 at 2.34 and 1 at 2.35 Å) and 1 Zn at 2.35 Å", "P1": "2 Si at 2.30 and 2.31 Å, 1 Ge at 2.35 Å and 1 Zn at 2.39 Å [PSi₂GeZn tetrahedron]", "P2": "1 Si at 2.33 Å, 2 Ge at 2.40 and 2.44 Å and 1 P at 2.41 Å", "P3": "1 Si at 2.28 Å, 1 Zn at 2.36 Å, 1 Ge at 2.37 Å and 1 P at 2.41 Å"}, "lowest_mixture_of_other_formulas": [{"formula": "Si", "share_of_atoms": 0.438}, {"formula": "Ge", "share_of_atoms": 0.375}, {"formula": "ZnSiP2", "space_group": "I-42d", "share_of_atoms": 0.125, "formation_energy_eV_per_atom": -0.404, "structure_is_from": "the Materials Project"}, {"formula": "SiP", "space_group": "Cmc2_1", "share_of_atoms": 0.062, "formation_energy_eV_per_atom": -0.182, "structure_is_from": "the Materials Project"}], "energy_above_that_mixture_meV_per_atom": 80}, "structure": {"cell": {"a": 6.724, "b": 10.305, "c": 10.32, "alpha": 94.66, "beta": 108.6, "gamma": 96.38}, "sites": [["Zn", "1a", 0.0025, 0.0011, 0.001], ["Ge", "1a", 0.0326, 0.2774, 0.6685], ["Ge", "1a", 0.0615, 0.7015, 0.5637], ["Ge", "1a", 0.1136, 0.3947, 0.1203], ["Ge", "1a", 0.1662, 0.6518, 0.8029], ["Ge", "1a", 0.2216, 0.3396, 0.3557], ["Ge", "1a", 0.3605, 0.1293, 0.3768], ["Ge", "1a", 0.477, 0.084, 0.6158], ["Ge", "1a", 0.4978, 0.5124, 0.5037], ["Ge", "1a", 0.5571, 0.1971, 0.0547], ["Ge", "1a", 0.6666, 0.1469, 0.2937], ["Ge", "1a", 0.6785, 0.5747, 0.187], ["Ge", "1a", 0.8666, 0.2068, 0.9817], ["Si", "1a", 0.2461, 0.7663, 0.252], ["Si", "1a", 0.3099, 0.4471, 0.8139], ["Si", "1a", 0.3584, 0.7171, 0.4815], ["Si", "1a", 0.4113, 0.4006, 0.0425], ["Si", "1a", 0.4437, 0.8251, 0.9386], ["Si", "1a", 0.5409, 0.7831, 0.1712], ["Si", "1a", 0.6044, 0.462, 0.7371], ["Si", "1a", 0.6211, 0.8806, 0.6302], ["Si", "1a", 0.7341, 0.8359, 0.8599], ["Si", "1a", 0.7382, 0.2618, 0.7538], ["Si", "1a", 0.7926, 0.5275, 0.4219], ["Si", "1a", 0.8184, 0.9458, 0.3169], ["Si", "1a", 0.8603, 0.6341, 0.8752], ["Si", "1a", 0.9163, 0.9054, 0.5502], ["Si", "1a", 0.9251, 0.3257, 0.4349], ["Si", "1a", 0.9787, 0.5994, 0.1086], ["P", "1a", 0.1017, 0.9585, 0.2356], ["P", "1a", 0.1762, 0.0704, 0.6938], ["P", "1a", 0.3008, 0.0164, 0.9264]], "relaxed_in": "r²SCAN", "before_relaxation": {"source": "a calculated one from the Open Quantum Materials Database", "space_group": "P1", "cell": {"a": 6.774, "b": 10.389, "c": 10.395, "alpha": 94.6, "beta": 108.67, "gamma": 96.37}, "sites": [["Zn", "1a", 0, 0, 0], ["Ge", "1a", 0.034, 0.2777, 0.6696], ["Ge", "1a", 0.0622, 0.7008, 0.5629], ["Ge", "1a", 0.1124, 0.3957, 0.1203], ["Ge", "1a", 0.1655, 0.6516, 0.8034], ["Ge", "1a", 0.2217, 0.3394, 0.3562], ["Ge", "1a", 0.3595, 0.128, 0.3765], ["Ge", "1a", 0.4786, 0.0833, 0.6164], ["Ge", "1a", 0.4992, 0.5129, 0.5045], ["Ge", "1a", 0.5551, 0.1973, 0.0539], ["Ge", "1a", 0.6672, 0.1458, 0.2938], ["Ge", "1a", 0.6784, 0.5749, 0.1873], ["Ge", "1a", 0.866, 0.2068, 0.9813], ["Si", "1a", 0.2466, 0.7664, 0.2516], ["Si", "1a", 0.3115, 0.4476, 0.815], ["Si", "1a", 0.3592, 0.7175, 0.4805], ["Si", "1a", 0.4104, 0.4012, 0.0428], ["Si", "1a", 0.4427, 0.8254, 0.938], ["Si", "1a", 0.5401, 0.7835, 0.1706], ["Si", "1a", 0.605, 0.4624, 0.7381], ["Si", "1a", 0.6216, 0.8796, 0.6295], ["Si", "1a", 0.7316, 0.8349, 0.8588], ["Si", "1a", 0.7379, 0.2628, 0.7536], ["Si", "1a", 0.7935, 0.5264, 0.4222], ["Si", "1a", 0.8184, 0.9444, 0.3167], ["Si", "1a", 0.8592, 0.6343, 0.8758], ["Si", "1a", 0.9158, 0.9041, 0.5497], ["Si", "1a", 0.9252, 0.3251, 0.4354], ["Si", "1a", 0.9787, 0.6007, 0.1088], ["P", "1a", 0.1005, 0.957, 0.2351], ["P", "1a", 0.1767, 0.0684, 0.6945], ["P", "1a", 0.2985, 0.0159, 0.9247]]}}, "notes_on_the_results": {"notes": ["No moments survive from a start with parallel spins.", "Its Fermi level lies about 0.4 eV above a gap of about 0.4 eV, with 1 electron between them for every 32 atoms."]}, "run_times": {"relaxation_and_ground_state": ["The learned potential PET-MAD, first guess at the structure, which DFT may not use (32 atoms): 19 s on 4 vCPUs (AMD EPYC).", "r²SCAN single point, 5 runs (32 atoms): from 33 s (18 k-points, spin-polarised) to 3.8 min (144 k-points, spin-polarised) on 16 vCPUs (Intel Xeon), summing to 9.3 min.", "r²SCAN relaxation (32 atoms, 72 k-points, 7 steps): 3.9 min on 16 vCPUs (Intel Xeon).", "r²SCAN single point with band energies (32 atoms, 72 k-points, bands at 224 k-points): 2.6 min on 16 vCPUs (Intel Xeon).", "Together these used 4.2 vCPU-hours."]}}